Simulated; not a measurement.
{"formula": "Fe2Si3", "space_group": "P-4c2", "property": "Bader charges", "method": {"name": "r²SCAN, with Bader's analysis of the density", "program": "our DFT code", "known_error": "In our tests on over 100 crystals, our DFT code's and VASP's mean charges of an element differed by 0.01 e in the median, and by about 0.3 e at most, in perchlorates, where our DFT code's match a calculation with all the electrons."}, "notes": ["Sites are numbered by element in the order of the structure's list, and are given only where an element's atoms differ by 0.05 e or more.", "A Bader charge is not an oxidation state: in a salt it's usually smaller, and in an alloy it also counts how the atoms share the space.", "Our own script averages the atoms' charges, and gives any maximum of the density on a bond between two like atoms of a non-metal or metalloid to those atoms.", "The remaining notes are on the crystal's structure and ground state.", "r²SCAN puts the magnetic metals Cr, Fe and Co too low in energy beside many of their compounds, so one that has been made can seem unstable, most of all where that element is among its competing phases.", "r²SCAN can choose the wrong magnetic order, or give one to a crystal that really has none."], "caution": "The crystal's structure or ground state is in some doubt; see the notes after the results.", "values": {"mean_charges_e": {"Fe": -0.58, "Si": 0.39}, "charges_of_unlike_sites_e": {"Fe1": -0.67, "Fe2": -0.46, "Fe3": -0.59, "Si1": 0.3, "Si2": 0.43}, "mean_basin_volumes_Å3": {"Fe": 11.8, "Si": 11.6}}, "structure": {"cell": {"a": 5.286, "c": 8.384}, "sites": [["Fe", "2a", 0, 0, 0.25], ["Fe", "2d", 0.5, 0.5, 0], ["Fe", "4i", 0, 0.5, 0.1289], ["Si", "4e", 0.3252, 0.3252, 0.25], ["Si", "8j", 0.1474, 0.2912, 0.9098]], "relaxed_in": "r²SCAN", "starting_structure": "a guess, made by putting other elements into a known structure and scaling its cell"}, "ground_state": {"method": "r²SCAN", "program": "our DFT code", "energy_above_hull_meV_per_atom": 106, "magnetic_order": "ferrimagnetic"}, "notes_on_the_results": {"notes": ["The remaining notes are on the crystal's structure and ground state.", "Another structure of this formula, one built by analogy with a form of Ru₂Si₃, in space group Pbcn, lies 26 meV per atom below the crystal.", "Calculated moments can open a gap as narrow as this crystal's in one that is really a metal, as r²SCAN's do in TaSe₂, though a real gap may also be wider."]}, "run_times": {"this_property": ["Our DFT code, r²SCAN single point with Bader charges (20 atoms, 150 k-points, spin-polarised): 3.8 min on 4 vCPUs (AMD EPYC)."]}}